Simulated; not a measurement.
{"material": "amorphous Al₀.₉Hf₀.₁O₁.₁₃N₀.₂₈ on GaN", "family": "amorphous insulators on GaN and silicon carbide", "design": {"channel": "GaN", "host": "Al", "guest": "Hf", "share": 0.1, "nitrogen": 0.2}, "what": "one cell of amorphous Al₀.₉Hf₀.₁O₁.₁₃N₀.₂₈", "formula": "Al46Hf5N14O58", "method": "Quenched from the melt with the learned potential PET-MAD, which also gave the vibrations, and relaxed with its cell in r²SCAN (our DFT code). The gap with vibrations is from one snapshot, so its difference from the gap at rest is noisy. A gap is at Γ. It passes over one filled level for every 20 anions, and up to as many empty ones that are spread over fewer than ten atoms. Our DFT code is version 0.2.0, and VASP is version 6.6.1, in our patched build r10. PET-MAD gives forces in two ways, as the gradient of its energy and by a quicker direct prediction, which needn't agree with it. This cell was quenched with the gradient, and the glasses in the method's own check against measurements with the direct forces. The optical permittivity is from r²SCAN in VASP.", "check_against_measurements": {"summary": "Barriers for holes were compared with 18 photoemission values from three groups, mostly of simple oxides on GaN. A change of insulator within one group's values was 0.63 eV off, against 1.03 eV for predicting no change, but among the metal oxides alone it was hardly better than predicting no change. Barriers for electrons failed the same check (1.6 eV off, no better than no change), and oxynitrides, the interface's own dipole and the other properties are unchecked.", "properties": {"barrier for holes": {"bar": "missed, with an error in a change of 0.63 eV, where 0.5 was allowed and predicting no change gives 1.03", "least_change_taken_as_resolved": "0.65 eV"}}, "failed": {"barrier for electrons": "an error in a change of 1.63 eV, against a bar of 0.50 and 1.60 for predicting no change"}}, "known_limit": "Against 12 measured cases on GaN and SiC, ten of this method's conduction edges were within about 0.8 eV, as often high as low. MgO's was about 3 eV too low, and that of an oxide of Al and Ti 1.5 eV too high. So a change in the barrier for electrons between insulators was no better than predicting none.", "caveats": ["By our own rule, a cell is partly crystallised if its cations' strongest Bragg peak is over half a perfect crystal's. Glassy ones have 0.15 to 0.4 of it, and some lie between.", "The hybrid's gaps of these glasses can miss those of real films by about 2 eV either way. Silica's is 9.9 eV against a measured 8.9 (Afanas'ev and Stesmans, 2000), and MgO's barriers on GaN are 2.3 eV for holes and 0.1 for electrons, against a measured 1.2 and 2.8 (Supardan and colleagues, 2019)."], "quench_ps": 13.8, "partly_crystallised": false, "density_g_cm3": 3.946, "optical_permittivity_zz": 3.279, "gap_ev": {"r2scan": 3.839, "hse06": 4.761, "dielectric_dependent_pbe0": 5.991, "dielectric_dependent_pbe0_with_vibrations": 5.843}, "cations": {"Al": {"anions_around": 4.435, "median_bond_angstrom": 1.834}, "Hf": {"anions_around": 6.2, "median_bond_angstrom": 2.154}}, "largest_force_left_ev_angstrom": 0.023, "structure_from_learned_potential": {"lattice_angstrom": [[11.105, 0.0, 0.0], [0.0, 11.105, 0.0], [0.0, 0.0, 11.105]], "sites_fractional": [["Al", 0.2006, 0.2697, 0.7587], ["O", 0.7277, 0.1869, 0.525], ["O", 0.6371, 0.5309, 0.211], ["O", 0.8776, 0.4035, 0.2225], ["Al", 0.0277, 0.0434, 0.8807], ["Al", 0.8465, 0.7581, 0.0846], ["O", 0.8891, 0.5638, 0.8066], ["Al", 0.9641, 0.107, 0.6054], ["Al", 0.6621, 0.2394, 0.6609], ["Al", 0.9362, 0.0031, 0.3471], ["Al", 0.2114, 0.9703, 0.2266], ["O", 0.6174, 0.3853, 0.623], ["O", 0.4997, 0.7821, 0.6203], ["O", 0.726, 0.2014, 0.0818], ["O", 0.3268, 0.1718, 0.7469], ["Al", 0.4437, 0.7974, 0.0758], ["Al", 0.6641, 0.8625, 0.8982], ["O", 0.8302, 0.6853, 0.2367], ["Al", 0.3188, 0.7554, 0.3407], ["Al", 0.2475, 0.5167, 0.6873], ["N", 0.6143, 0.5801, 0.7564], ["Al", 0.7409, 0.5836, 0.8751], ["O", 0.9511, 0.0539, 0.0206], ["O", 0.4945, 0.3905, 0.1139], ["O", 0.3747, 0.0416, 0.9294], ["O", 0.5628, 0.6859, 0.067], ["O", 0.4321, 0.2365, 0.2806], ["Hf", 0.004, 0.5298, 0.9504], ["O", 0.3989, 0.5265, 0.9717], ["O", 0.7526, 0.7743, 0.5228], ["Hf", 0.3361, 0.3055, 0.4551], ["O", 0.5791, 0.6062, 0.4973], ["O", 0.8629, 0.5828, 0.0478], ["Al", 0.0678, 0.3561, 0.5407], ["O", 0.573, 0.0508, 0.303], ["O", 0.9072, 0.0882, 0.7813], ["O", 0.4462, 0.4385, 0.3722], ["N", 0.0969, 0.5214, 0.6015], ["O", 0.2054, 0.4189, 0.812], ["Al", 0.4041, 0.3601, 0.9833], ["Al", 0.1325, 0.8004, 0.9778], ["N", 0.6308, 0.785, 0.3265], ["N", 0.509, 0.8409, 0.8487], ["Al", 0.3288, 0.7765, 0.5851], ["Al", 0.2972, 0.636, 0.9086], ["Al", 0.7368, 0.0746, 0.8051], ["Hf", 0.8323, 0.2595, 0.3455], ["Al", 0.6688, 0.2869, 0.9626], ["Al", 0.4439, 0.0103, 0.4062], ["Al", 0.2664, 0.0774, 0.6266], ["O", 0.1053, 0.0266, 0.6339], ["O", 0.2832, 0.2663, 0.0199], ["O", 0.6721, 0.4594, 0.9682], ["N", 0.1895, 0.3918, 0.4012], ["O", 0.7201, 0.0042, 0.945], ["Al", 0.1653, 0.5635, 0.4483], ["O", 0.7739, 0.9617, 0.364], ["O", 0.1958, 0.8171, 0.2599], ["Al", 0.55, 0.5265, 0.0513], ["Al", 0.5928, 0.7756, 0.488], ["O", 0.8803, 0.1119, 0.2268], ["N", 0.1158, 0.9067, 0.8534], ["O", 0.9436, 0.1276, 0.4471], ["O", 0.9557, 0.767, 0.6795], ["Al", 0.3485, 0.8973, 0.859], ["Al", 0.6498, 0.9227, 0.2396], ["O", 0.4141, 0.7171, 0.2219], ["Al", 0.7989, 0.5328, 0.1906], ["Al", 0.9528, 0.598, 0.6553], ["N", 0.0765, 0.5962, 0.3112], ["O", 0.5794, 0.9614, 0.5227], ["O", 0.3515, 0.9421, 0.6914], ["O", 0.532, 0.9277, 0.1163], ["Al", 0.1142, 0.3088, 0.0056], ["O", 0.8313, 0.5493, 0.5723], ["Al", 0.0325, 0.1057, 0.1505], ["O", 0.9613, 0.3603, 0.4203], ["Al", 0.4988, 0.6985, 0.7588], ["Al", 0.8232, 0.8432, 0.6447], ["N", 0.1194, 0.1827, 0.8803], ["Al", 0.8014, 0.0614, 0.0775], ["Hf", 0.064, 0.4208, 0.2619], ["O", 0.9721, 0.2688, 0.6549], ["O", 0.4692, 0.3384, 0.8344], ["Al", 0.463, 0.1621, 0.8353], ["O", 0.0738, 0.2544, 0.1509], ["Al", 0.5681, 0.6733, 0.2333], ["Al", 0.0484, 0.7458, 0.2587], ["O", 0.6707, 0.3146, 0.324], ["Al", 0.0902, 0.8671, 0.6931], ["N", 0.3036, 0.7903, 0.9877], ["Al", 0.7224, 0.0327, 0.4972], ["O", 0.1335, 0.6494, 0.9112], ["O", 0.5194, 0.2038, 0.9873], ["O", 0.7785, 0.9029, 0.1386], ["O", 0.0133, 0.7787, 0.0934], ["Al", 0.911, 0.2625, 0.8032], ["O", 0.1899, 0.2541, 0.5959], ["O", 0.0808, 0.0288, 0.2831], ["Al", 0.5301, 0.9418, 0.6871], ["O", 0.3539, 0.0178, 0.2591], ["O", 0.382, 0.8652, 0.4395], ["O", 0.1783, 0.0326, 0.0841], ["N", 0.5794, 0.1008, 0.7313], ["Al", 0.6826, 0.5346, 0.6017], ["O", 0.956, 0.8389, 0.3532], ["O", 0.1145, 0.4586, 0.0756], ["N", 0.7453, 0.2503, 0.8138], ["Al", 0.4991, 0.4418, 0.7196], ["O", 0.7128, 0.8972, 0.7447], ["O", 0.851, 0.9862, 0.5876], ["Al", 0.2432, 0.1177, 0.9675], ["O", 0.7591, 0.7416, 0.9409], ["Hf", 0.4779, 0.112, 0.1582], ["O", 0.1767, 0.7956, 0.5915], ["Al", 0.5361, 0.3652, 0.2673], ["O", 0.3568, 0.1144, 0.4954], ["Al", 0.8009, 0.7885, 0.3653], ["Al", 0.433, 0.5418, 0.4871], ["N", 0.339, 0.6495, 0.7474], ["O", 0.9717, 0.3546, 0.92], ["N", 0.3114, 0.647, 0.4631], ["N", 0.3755, 0.4361, 0.6042]]}, "structure_after_r2scan": {"lattice_angstrom": [[11.122, -0.046, 0.157], [-0.046, 11.081, -0.12], [0.157, -0.12, 11.129]], "sites_fractional": [["Al", 0.19, 0.268, 0.7537], ["O", 0.727, 0.1894, 0.5352], ["O", 0.6366, 0.5348, 0.2052], ["O", 0.8733, 0.4055, 0.2267], ["Al", 0.0199, 0.0432, 0.8846], ["Al", 0.8506, 0.7609, 0.0858], ["O", 0.9032, 0.5674, 0.8049], ["Al", 0.9707, 0.1015, 0.6075], ["Al", 0.6594, 0.246, 0.6748], ["Al", 0.9339, 0.0071, 0.3504], ["Al", 0.2049, 0.9748, 0.2147], ["O", 0.606, 0.393, 0.6483], ["O", 0.4843, 0.7706, 0.6121], ["O", 0.6853, 0.1819, 0.1025], ["O", 0.3222, 0.1781, 0.7375], ["Al", 0.4454, 0.802, 0.076], ["Al", 0.6696, 0.8583, 0.8924], ["O", 0.8343, 0.6865, 0.2355], ["Al", 0.3108, 0.7592, 0.333], ["Al", 0.2411, 0.5199, 0.6872], ["N", 0.651, 0.6204, 0.7542], ["Al", 0.7545, 0.5931, 0.8753], ["O", 0.938, 0.0648, 0.0222], ["O", 0.5249, 0.3746, 0.1024], ["O", 0.3658, 0.0429, 0.916], ["O", 0.5629, 0.6882, 0.0628], ["O", 0.4422, 0.2397, 0.2739], ["Hf", 0.0115, 0.5274, 0.9439], ["O", 0.3947, 0.5178, 0.0065], ["O", 0.7641, 0.7627, 0.52], ["Hf", 0.3321, 0.3102, 0.4424], ["O", 0.582, 0.5981, 0.5044], ["O", 0.8674, 0.5815, 0.0442], ["Al", 0.0665, 0.354, 0.5384], ["O", 0.5649, 0.0468, 0.3131], ["O", 0.908, 0.0888, 0.7805], ["O", 0.4414, 0.4498, 0.3575], ["N", 0.0987, 0.5207, 0.5961], ["O", 0.1864, 0.4189, 0.8051], ["Al", 0.4056, 0.3532, 0.9921], ["Al", 0.1365, 0.7982, 0.9744], ["N", 0.6306, 0.7816, 0.3322], ["N", 0.5138, 0.8477, 0.8332], ["Al", 0.3326, 0.7953, 0.5684], ["Al", 0.3097, 0.6226, 0.9215], ["Al", 0.7355, 0.0706, 0.8079], ["Hf", 0.8277, 0.263, 0.3607], ["Al", 0.6568, 0.2885, 0.9739], ["Al", 0.4188, 0.0225, 0.38], ["Al", 0.2668, 0.0819, 0.619], ["O", 0.1123, 0.0112, 0.6272], ["O", 0.2773, 0.2667, 0.0208], ["O", 0.6764, 0.465, 0.9579], ["N", 0.1859, 0.3911, 0.3928], ["O", 0.7146, 0.0036, 0.9491], ["Al", 0.1677, 0.5606, 0.4426], ["O", 0.7723, 0.964, 0.3691], ["O", 0.193, 0.8223, 0.253], ["Al", 0.5559, 0.5263, 0.0488], ["Al", 0.6038, 0.7679, 0.4969], ["O", 0.8724, 0.1194, 0.2325], ["N", 0.0993, 0.9031, 0.8592], ["O", 0.9461, 0.1314, 0.4524], ["O", 0.9656, 0.7624, 0.6632], ["Al", 0.3537, 0.8961, 0.8522], ["Al", 0.6489, 0.9232, 0.2526], ["O", 0.4146, 0.726, 0.2191], ["Al", 0.8012, 0.5344, 0.187], ["Al", 0.954, 0.5922, 0.6492], ["N", 0.0801, 0.5994, 0.3102], ["O", 0.5998, 0.9396, 0.5395], ["O", 0.3564, 0.9502, 0.6798], ["O", 0.5362, 0.9299, 0.1189], ["Al", 0.1103, 0.3085, 0.0046], ["O", 0.8341, 0.5297, 0.5749], ["Al", 0.0221, 0.1093, 0.1509], ["O", 0.9612, 0.3627, 0.4213], ["Al", 0.5093, 0.6963, 0.7536], ["Al", 0.8307, 0.8386, 0.6409], ["N", 0.117, 0.1803, 0.8795], ["Al", 0.79, 0.0569, 0.0836], ["Hf", 0.0597, 0.4221, 0.2592], ["O", 0.9734, 0.2673, 0.6593], ["O", 0.4534, 0.3396, 0.8363], ["Al", 0.4538, 0.1648, 0.8271], ["O", 0.069, 0.2562, 0.1495], ["Al", 0.5664, 0.6777, 0.2298], ["Al", 0.0474, 0.746, 0.2549], ["O", 0.67, 0.3272, 0.3395], ["Al", 0.0961, 0.8568, 0.702], ["N", 0.311, 0.7903, 0.9807], ["Al", 0.726, 0.0318, 0.5089], ["O", 0.148, 0.6446, 0.9113], ["O", 0.5099, 0.1994, 0.9771], ["O", 0.7781, 0.9035, 0.1466], ["O", 0.0165, 0.7784, 0.0929], ["Al", 0.9071, 0.2608, 0.8069], ["O", 0.1838, 0.2486, 0.589], ["O", 0.0756, 0.0341, 0.2787], ["Al", 0.5275, 0.946, 0.6851], ["O", 0.3478, 0.0282, 0.2371], ["O", 0.3589, 0.8826, 0.4312], ["O", 0.1646, 0.0304, 0.0755], ["N", 0.5795, 0.1023, 0.732], ["Al", 0.6847, 0.5354, 0.6125], ["O", 0.957, 0.8429, 0.3513], ["O", 0.1126, 0.4595, 0.0736], ["N", 0.7423, 0.2469, 0.8274], ["Al", 0.464, 0.4433, 0.7198], ["O", 0.735, 0.9022, 0.7517], ["O", 0.8592, 0.9818, 0.583], ["Al", 0.238, 0.1176, 0.9667], ["O", 0.7684, 0.7482, 0.9475], ["Hf", 0.5007, 0.1181, 0.1485], ["O", 0.2136, 0.7637, 0.664], ["Al", 0.5451, 0.3714, 0.2658], ["O", 0.3523, 0.1219, 0.4855], ["Al", 0.8032, 0.7892, 0.364], ["Al", 0.4317, 0.5469, 0.4821], ["N", 0.3786, 0.5906, 0.7709], ["O", 0.9677, 0.3519, 0.924], ["N", 0.3092, 0.6558, 0.4575], ["N", 0.3637, 0.4341, 0.5879]]}, "run_times": ["r²SCAN and HSE06 on the channel's crystal in our DFT code (4 atoms): 11 s on 16 vCPUs (Intel Xeon).", "melt and quench of the insulator on the channel with PET-MAD, 10 runs (306 atoms): 625 to 2,075 s each on 16 vCPUs (AMD EPYC, Intel Xeon).", "r²SCAN relaxation of the stack in our DFT code, 10 runs (396 atoms): 451 to 1,004 s each on 16 vCPUs (Intel Xeon).", "melt, quench and vibrations of the glass with PET-MAD, on its energy's gradient, 6 runs (123 atoms): 5,003 to 5,101 s each on 4 vCPUs (AMD EPYC).", "r²SCAN relaxation of the glass in our DFT code, 6 runs (123 atoms): 143 to 293 s each on 16 vCPUs (AMD EPYC).", "levels of the glass in our DFT code, once with HSE06 and twice with dielectric-dependent PBE0, 6 runs (123 atoms): 198 to 424 s each on 16 vCPUs (AMD EPYC, Intel Xeon)."]}